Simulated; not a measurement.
{"formula": "Ac3Si2S8I", "space_group": "C2/c", "property": "point defect", "of": {"defect": "I on S's site", "site": ["S", "8f", 0.0702, 0.1467, 0.5416]}, "method": {"name": "HSE06 supercell at one k-point, with the atoms held where r²SCAN+rVV10 left them after a search in PBEsol, and corrected for its size", "program": "VASP 6.6.1, with our DFT code for the band gap and the permittivities, and pydefect 0.10.1 for the correction", "known_error": "This sort of defect wasn't checked systematically, but donors' levels deeper than 0.1 eV were 0.3 eV from measured ones on average, and anion vacancies' 0.5 eV."}, "notes": ["Charges from +1 to −1 were calculated, in a supercell of 84 atoms whose images lie 11.1 Å apart. There, at one mean-value k-point, away from Γ, VASP relaxed 13 defect structures with PBEsol, and then, with r²SCAN+rVV10, the best at each charge that the defect held. A relaxation stops, often at its first step in the second functional, once it is predicted to gain under 4 meV more in the first or 8 meV in the second, and that gain is counted. One that runs out of steps may have up to 50 meV left. The size correction (after Kumagai and Oba) uses a static permittivity of 10.8 to 12.1 by axis. Of three sites it is on the one that is lowest at a charge of +1, by 0.50 and 0.52 eV in PBEsol. Its other charges were started only there, and on another site its levels may differ. Of the four sites that S has, only three were calculated.", "Only the nearest neighbours are listed, so longer bonds may be left out.", "The remaining notes are on the crystal's structure and ground state.", "The gap in r²SCAN+rVV10 is typically 20 to 30% too narrow, by our tests."], "caution": "Some of these results are doubtful; see the notes after them.", "values": {"host_band_gap_eV": 4.01, "stable_charges": [1, -1], "transition_levels": [{"charges": "+1/-1", "above_valence_band_eV": 2.54, "below_conduction_band_eV": 1.47}]}, "structure": {"cell": {"a": 16.533, "b": 8.113, "c": 11.149, "beta": 98.15}, "sites": [["Ac", "4e", 0, 0.0891, 0.25], ["Ac", "8f", 0.1953, 0.3831, 0.6782], ["Si", "8f", 0.1599, 0.0374, 0.0304], ["S", "8f", 0.0702, 0.1467, 0.5416], ["S", "8f", 0.1457, 0.2379, 0.1461], ["S", "8f", 0.1515, 0.1042, 0.8459], ["S", "8f", 0.2223, 0.4313, 0.4146], ["I", "4e", 0, 0.5155, 0.25]], "relaxed_in": "r²SCAN+rVV10", "starting_structure": "a guess, made by putting other elements into another crystal's structure, and relaxing or resizing it with learned potentials"}, "ground_state": {"method": "r²SCAN+rVV10", "program": "our DFT code", "energy_above_hull_meV_per_atom": 0, "magnetic_order": "none"}, "notes_on_the_results": {"notes": ["VASP then ran HSE06 on three of the defect's structures and on the perfect cell, with the atoms held. Those are the states that were stable in r²SCAN or might become so, and the hybrid hasn't tested any other charge. The valence-band top is the perfect cell's highest level, moved by r²SCAN's step from its k-point to the true top, and the gap of 4.0 eV is HSE06's by our DFT code. These values leave out spin–orbit coupling, which narrows the ground state's gap by 0.08 eV.", "As the Fermi level rises through the gap, the defect's charge goes from +1 to −1. (+1/−1) lies 2.54 eV above the valence-band top and 1.47 eV below the conduction-band bottom. It takes more than one electron at once (negative U), and there the charge 0 lies 0.25 eV higher.", "Counting from the valence-band top, the study from r²SCAN+rVV10's energies, in the same gap, has (+1/−1) at 2.53 eV.", "At a charge of +1, it has 1 Si at 2.63 Å and 3 Ac at 3.30 to 3.63 Å, where S had 1 Si at 2.12 Å and 3 Ac at 3.06 to 3.34 Å, and lies 0.3 Å off the site. At a charge of −1, it has 3 Ac at 3.18 to 3.56 Å, 6 S at 3.52 to 3.88 Å, 1 Si at 3.74 Å and 1 I at 3.81 Å, where S had 2 Si at 2.12 to 3.88 Å, 3 Ac at 3.06 to 3.34 Å, 5 S at 3.36 to 4.05 Å and 1 I at 3.88 Å (of which 1 Si is now 4.21 Å away), and lies 0.6 Å off the site, and one Si atom has moved 1.6 Å away from the defect's site.", "HSE06 often makes so wide a gap too narrow, by a few tenths of an eV or, in the widest, by over 2 eV, so levels may lie further from one edge or both than is given, and one just inside the true gap may be missed."]}, "run_times": {"this_property": ["Our DFT code, r²SCAN single point (28 atoms, 18 k-points): 1.7 min on 4 vCPUs (Intel Xeon).", "Our DFT code, r²SCAN single point (28 atoms, 64 k-points): 20 s on 16 vCPUs (AMD EPYC).", "Our DFT code, r²SCAN single point with band energies, 4 runs (28 atoms): from 19 s (18 k-points, bands at 24 k-points) to 1.9 min (18 k-points, bands at 50 k-points) on 16 vCPUs, summing to 3.4 min.", "Our DFT code, HSE06 single point with band energies (28 atoms, 9 k-points, bands at 1 k-point): 5.7 min on 32 vCPUs (Intel Xeon).", "Our DFT code, r²SCAN DFPT Γ-point phonons, permittivity and Born charges with their ground state (28 atoms, 18 k-points, 144-point k-mesh for the field's response in a reduced basis): 85 min on 16 vCPUs (Intel Xeon).", "pydefect, finite-size charge corrections, 14 runs: 2 to 4 s each on 4 vCPUs, summing to 40 s.", "Its runs, timed or not, include those on the perfect crystal, and the semilocal search for the defect's structures."]}}